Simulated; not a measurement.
{"formula": "DyPS4", "space_group": "I4_1/acd", "property": "point defect", "of": {"defect": "Ni on Dy's site", "site": ["Dy", "8a", 0, 0.25, 0.375]}, "method": {"name": "HSE06 supercell at one k-point, with the atoms held where r²SCAN left them after a search in PBEsol, and corrected for its size", "program": "VASP 6.6.1, with our DFT code for the band gap and the permittivities, and pydefect 0.10.1 for the correction", "known_error": "Twelve levels of V to Ni in five semiconductors, none an oxide or halide, lay 0.2 eV too near the valence band on average and up to 0.75."}, "notes": ["Where Ni has a partly filled d or f shell, its levels are less sure, since its structures and spins come from semilocal functionals, and a hybrid too can misplace such a shell.", "The remaining notes are on the crystal's structure and ground state.", "Dy is calculated as trivalent, with its 4f electrons held in the core, so their moment and levels are left out. Its PAW file is pslibrary's, regenerated with an added f projector that was set by agreement with VASP.", "The gap in r²SCAN is usually too narrow, but the 4f levels that are left out, above all Pr's and Tb's, can really lie inside a wide gap, and make the real one narrower still."], "caution": "Some of these results are doubtful; see the notes after them.", "values": {"host_band_gap_eV": 3.21, "stable_charges": null, "transition_levels": [{"charges": "+2/0", "above_valence_band_eV": null, "below_conduction_band_eV": null}, {"charges": "0/-1", "above_valence_band_eV": 0.79, "below_conduction_band_eV": 2.42}, {"charges": "-1/-2", "above_valence_band_eV": 2.28, "below_conduction_band_eV": 0.93}]}, "structure": {"origin_choice": 2, "cell": {"a": 10.723, "c": 19.05}, "sites": [["Dy", "8a", 0, 0.25, 0.375], ["Dy", "8b", 0, 0.25, 0.125], ["P", "16e", 0.0376, 0, 0.25], ["S", "32g", 0.0661, 0.0042, 0.8394], ["S", "32g", 0.0878, 0.1134, 0.0033]], "relaxed_in": "r²SCAN", "starting_structure": "a measured one from the Crystallography Open Database"}, "ground_state": {"method": "r²SCAN", "program": "our DFT code", "energy_above_hull_meV_per_atom": 0, "magnetic_order_without_4f_moments": "none"}, "notes_on_the_results": {"notes": ["Charges from +3 to −3 were calculated, in a supercell of 48 atoms whose images lie 10.7 Å apart. There, at one mean-value k-point, away from Γ, VASP relaxed 45 defect structures with PBEsol, and then, with r²SCAN, the best at each charge that the defect held. A relaxation stops, often at its first step in the second functional, once it is predicted to gain under 4 meV more in the first or 8 meV in the second, and that gain is counted. One that runs out of steps may have up to 50 meV left. The size correction (after Kumagai and Oba) uses a static permittivity of 10.3 to 11.7 by axis. Of two sites it is on the one that is lowest at a charge of −1, by 0.69 eV in PBEsol. Its other charges were started only there, and on another site its levels may differ.", "VASP then ran HSE06 on seven of the defect's structures and on the perfect cell, with the atoms held. Those are the states that were stable in r²SCAN or might become so, with any other spin that lay lowest in PBEsol but that neither of the two could hold, and the hybrid hasn't tested any other charge. The valence-band top is the perfect cell's highest level, moved by r²SCAN's step from its k-point to the true top, and the gap of 3.2 eV is HSE06's by our DFT code. The 4f electrons of Dy are held in the core, so any band edge, level or trapping that they would bring is left out.", "At a charge of +1 it was run only without spin, between two states that have spin. So a lower state there may have been missed, and the level that skips it isn't settled.", "As the Fermi level rises through the gap, the defect's charge seems to go from +2 to 0, then −1, then −2. (+2/0) isn't settled, and came out 0.43 eV above the valence-band top and 2.78 eV below the conduction-band bottom. It takes more than one electron at once (negative U), and there the charge +1 lies 0.48 eV higher. (0/−1) lies 0.79 eV above the valence-band top and 2.42 eV below the conduction-band bottom. (−1/−2) lies 2.28 eV above the valence-band top and 0.93 eV below the conduction-band bottom.", "Counting from the valence-band top, the study from r²SCAN's energies, in the same gap, has (+2/+1) at 0.34 eV; (+1/0) at 0.46 eV; (0/−1) at 1.19 eV; (−1/−2) at 2.20 eV; (−2/−3) at 3.19 eV.", "At a charge of −1, with two unpaired electrons and 84% of the atoms' spin on one Ni, it has 5 S at 2.28 to 2.50 Å, where Dy had 8 S at 2.81 to 3.00 Å (of which 3 S are now 3.88 to 4.13 Å away), and lies 1.1 Å off the site. At a charge of −2, with one unpaired electron and 94% of the atoms' spin on one Ni, it has 4 S at 2.26 to 2.29 Å, where Dy had 8 S at 2.81 to 3.00 Å (of which 5 S are now 3.99 to 5.31 Å away), and lies 2.3 Å off the site. At a charge of 0, with one unpaired electron and 77% of the atoms' spin on one Ni, it has 5 S at 2.17 to 2.40 Å, where Dy had 8 S at 2.81 to 3.00 Å (of which 3 S are now 3.95 to 4.11 Å away), and lies 1.1 Å off the site, and 2 S atoms have moved 0.9 to 1.1 Å off their sites. At a charge of +2, with one unpaired electron and 74% of the atoms' spin on one Ni, it has 6 S at 2.20 to 2.89 Å, where Dy had 8 S at 2.81 to 3.00 Å (of which 2 S are now 3.94 to 4.17 Å away), and lies 1.0 Å off the site, and one S atom has moved 1.3 Å towards the defect's site, and two S have formed a bond of 2.15 Å.", "At a charge of −2 it has moved so far that it is really an interstitial beside a vacancy. Only the nearest neighbours are listed, so longer bonds may be left out.", "In r²SCAN another spin lay about as low at a charge of +1 and −3. The hybrid may not have been run with that spin, so such a charge may be more stable than it seems here.", "HSE06 often makes so wide a gap too narrow, by a few tenths of an eV or, in the widest, by over 2 eV, so levels may lie further from one edge or both than is given, and one just inside the true gap may be missed."]}, "run_times": {"this_property": ["Our DFT code, r²SCAN single point (48 atoms, 16 k-points): 21 s on 4 vCPUs (Intel Xeon).", "Our DFT code, HSE06 single point with band energies (48 atoms, 2×2×2 k-mesh, bands at 2 k-points): 3.8 min on 32 vCPUs (AMD EPYC).", "Our DFT code, r²SCAN single point with band energies (48 atoms, 16 k-points, bands at 4 k-points): 16 s on 16 vCPUs (AMD EPYC).", "Our DFT code, r²SCAN DFPT Γ-point phonons, permittivity and Born charges with their ground state (48 atoms, 16 k-points, 16-point k-mesh for the field's response in a reduced basis): 17 min on 32 vCPUs (AMD EPYC).", "pydefect, finite-size charge corrections, 56 runs: 1 to 4 s each on 4 vCPUs, summing to 2.1 min.", "Its runs, timed or not, include those on the perfect crystal, and the semilocal search for the defect's structures."]}}